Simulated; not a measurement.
{"formula": "Y2Ir3Al9", "space_group": "C2/c", "property": "Mössbauer parameters", "of": {"nucleus": "193Ir"}, "method": {"name": "r²SCAN", "program": "dft", "known_error": "These runs use's own PAW data, which differ from the ground state's."}, "notes": ["Spin–orbit coupling is left out, which can move the gradients at and beside Ir. In our tests it moved some heavy elements' by next to nothing, and Bi's in Bi₂Se₃ by over half."], "caution": "Some of these results are doubtful; see the notes after them.", "structure": {"cell": {"a": 13.074, "b": 7.508, "c": 10.407, "beta": 114.72}, "sites": [["Y", "8f", 0.1688, 0.0834, 0.2494], ["Ir", "4c", 0.25, 0.25, 0], ["Ir", "8f", 0.0859, 0.2422, 0.5004], ["Al", "4e", 0, 0.3712, 0.25], ["Al", "8f", 0.0591, 0.0844, 0.9265], ["Al", "8f", 0.1003, 0.416, 0.0528], ["Al", "8f", 0.1038, 0.3155, 0.7479], ["Al", "8f", 0.2253, 0.4171, 0.4294]], "relaxed_in": "r²SCAN", "starting_structure": "a calculated one from the Alexandria database"}, "values": {"sites": {"Ir1": {"isomer_shift_mm_per_s": 0.38, "quadrupole_splitting_mm_per_s": -0.85, "Vzz_1e21_V_per_m2": -5.51, "asymmetry": 0.03, "Vzz_axis": "at 25° to its shortest bond (to Al)"}, "Ir2": {"isomer_shift_mm_per_s": 0.42, "quadrupole_splitting_mm_per_s": null}}, "mean_isomer_shift_mm_per_s": 0.4}, "ground_state": {"method": "r²SCAN", "program": "dft", "energy_above_hull_meV_per_atom": 0, "magnetic_order": "none"}, "notes_on_the_results": {"notes": ["The parameters are for atoms at rest. Velocities are for the γ ray of 73 keV. The splitting has the sign of eQVzz, for the ground level's tabulated quadrupole moment Q of +751 mb (Stone, IAEA, INDC(NDS)-0833, 2021). A site's number counts its element's sites in the structure's order.", "At Ir1, a coarser mesh of k-points changes the quadrupole splitting by 0.11 mm/s.", "At Ir2 the quadrupole splitting comes out as 0.40 mm/s in size. That isn't given as a value, since a coarser mesh of k-points changes it by 0.10 mm/s.", "By Löwdin's projections in the DFT code, Ir1's d orbitals hold 8.18 electrons, and dxy + dx²−y² − (dxz + dyz)/2 − dz² is −0.01, with z along the axis of Vzz. These counts move charge from anions to cations, so they compare only between sites with like neighbours, and to about 0.03 electron. A positive imbalance makes Vzz more positive, but uneven p orbitals, which aren't counted, often outweigh it.", "The isomer shift is against Ir metal, from the density at the nucleus by a straight line that is fitted to the measured shifts of 7 sites. So few sites make the known error itself unsure, and five of them are complex ions, which we calculated in salts of our own choice."]}, "run_times": {"this_property": ["r²SCAN single point with electric field gradients (28 atoms, 240 k-points): 2.2 min on 4 vCPUs (Intel Xeon).", "r²SCAN single point with electric field gradients on a coarser k-mesh as a check (28 atoms, 144 k-points): 71 s on 4 vCPUs (Intel Xeon).", "r²SCAN single point (28 atoms, 192 k-points): 39 s on 16 vCPUs (Intel Xeon).", "Together these used 24 vCPU-minutes."]}}